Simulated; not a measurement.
{"formula": "TaSb3S8", "space_group": "R-3m", "property": "phonon spectrum", "method": {"name": "harmonic phonons by finite displacements in r²SCAN+rVV10", "program": "The DFT code for the forces and phonopy 4.13 for the interpolation, with our own scripts for the force constants and sums", "known_error": "In our tests on crystals that r²SCAN makes metals without moments, the entropy at 298 K was typically 2% from the measured one and at worst 13% too low (13 crystals), the highest optical frequency at Γ, without any longitudinal shift, typically 4% and at worst 14% (14), and the zone's boundary wasn't tested."}, "notes": ["The force constants are from frozen waves at 4 distinct wavevectors, on a superlattice that is at least 14 Å across. The softest waves were calculated again with more k-points.", "The electrons are smeared by 0.15 eV, which weakens any anomaly that comes from the Fermi surface.", "The sums over the modes are given whether or not the crystal survives to each temperature, and leave out anharmonicity, thermal expansion and the electrons' part.", "The k-points can move a metal's low modes far: in our tests a denser mesh raised one by half in one metal, and made a large imaginary one real in another.", "An instability that the Fermi surface causes between the calculated wavevectors could be missed, as could a weak one to a uniform strain.", "The Debye temperature is that of a Debye spectrum with the same mean frequency, and can lie far from the usual one, which rests on the sound waves.", "The dispersion's lines are in the reciprocal axes of the conventional cell, and run from Γ up to the wave that doubles the primitive cell. A point with * is interpolated, which is least sure for the lowest branches, and can make a real mode imaginary.", "Wavevectors q are in the reciprocal axes of the conventional cell.", "The values leave out spin–orbit coupling."], "values": {"has_imaginary_modes": false, "highest_frequency_cm-1": 357, "optical_frequencies_at_gamma_cm-1": [44, 56, 56, 81, 84, 84, 128, 128, 147, 159, 159, 174, 174, 193, 193, 197, 214, 221, 235, 235, 236, 236, 247, 256, 256, 271, 277, 283, 283, 301, 301, 313, 357], "frequencies_at_zone_boundary_cm-1": {"q = (0, 0, 3/2)": [22, 22, 42, 51, 60, 60, 81, 85, 85, 133, 133, 147, 158, 158, 177, 177, 193, 201, 201, 214, 226, 235, 235, 236, 236, 258, 258, 258, 266, 278, 288, 288, 298, 298, 327, 355], "q = (1/2, 0, 1/2)": [34, 45, 52, 57, 62, 65, 76, 102, 110, 121, 123, 136, 136, 144, 153, 167, 174, 178, 194, 199, 217, 227, 228, 234, 251, 254, 259, 267, 275, 276, 279, 288, 292, 299, 302, 352], "q = (0, 1/2, 1)": [42, 46, 54, 61, 64, 67, 84, 102, 107, 119, 124, 136, 142, 148, 154, 168, 176, 181, 193, 198, 219, 224, 228, 236, 252, 254, 256, 272, 272, 276, 283, 286, 294, 295, 303, 350]}, "dispersion_cm-1": {"(ζ, 0, 0)": {"ζ = 0": [0, 0, 0, 44, 56, 56, 81, 84, 84, 128, 128, 147, 159, 159, 174, 174, 193, 193, 197, 214, 221, 235, 235, 236, 236, 247, 256, 256, 271, 277, 283, 283, 301, 301, 313, 357], "ζ = 3/4*": [37, 37, 49, 59, 60, 66, 80, 94, 96, 123, 131, 142, 151, 155, 158, 161, 185, 197, 198, 204, 216, 228, 235, 238, 247, 257, 259, 262, 269, 274, 285, 288, 295, 299, 314, 353], "ζ = 3/2": [42, 46, 54, 61, 64, 67, 84, 102, 107, 119, 124, 136, 142, 148, 154, 168, 176, 181, 193, 198, 219, 224, 228, 236, 252, 254, 256, 272, 272, 276, 283, 286, 294, 295, 303, 350]}, "(ζ, ζ, 0)": {"ζ = 0": [0, 0, 0, 44, 56, 56, 81, 84, 84, 128, 128, 147, 159, 159, 174, 174, 193, 193, 197, 214, 221, 235, 235, 236, 236, 247, 256, 256, 271, 277, 283, 283, 301, 301, 313, 357], "ζ = 1/3*": [42, 44, 50, 60, 70, 70, 72, 112, 115, 127, 129, 131, 136, 140, 141, 163, 167, 190, 193, 205, 205, 222, 234, 236, 247, 249, 265, 270, 271, 277, 279, 292, 292, 294, 302, 350], "ζ = 1/2": [42, 46, 54, 61, 64, 67, 84, 102, 107, 119, 124, 136, 142, 148, 154, 168, 176, 181, 193, 198, 219, 224, 228, 236, 252, 254, 256, 272, 272, 276, 283, 286, 294, 295, 303, 350]}, "(0, 0, ζ)": {"ζ = 0": [0, 0, 0, 44, 56, 56, 81, 84, 84, 128, 128, 147, 159, 159, 174, 174, 193, 193, 197, 214, 221, 235, 235, 236, 236, 247, 256, 256, 271, 277, 283, 283, 301, 301, 313, 357], "ζ = 3/4*": [18, 18, 31, 46, 58, 58, 81, 84, 84, 133, 133, 146, 160, 160, 176, 176, 195, 195, 195, 214, 224, 235, 235, 236, 236, 254, 257, 257, 269, 276, 285, 285, 300, 300, 320, 356], "ζ = 3/2": [22, 22, 42, 51, 60, 60, 81, 85, 85, 133, 133, 147, 158, 158, 177, 177, 193, 201, 201, 214, 226, 235, 235, 236, 236, 258, 258, 258, 266, 278, 288, 288, 298, 298, 327, 355]}}, "density_of_states": {"bin_width_cm-1": 20, "percent_of_modes": [0, 3, 10, 5, 4, 4, 8, 8, 4, 7, 6, 9, 7, 10, 10, 3, 0, 3]}, "mean_frequency_cm-1": 185, "mean_frequency_by_element_cm-1": {"Ta": 105, "Sb": 117, "S": 221}, "debye_temperature_of_the_mean_frequency_K": 355, "widest_gap_cm-1": 23, "branch_groups": [{"branches": 35, "range_cm-1": [0, 327], "kinetic_energy_percent": {"S": 66, "Sb": 26}}, {"branches": 1, "range_cm-1": [350, 357], "kinetic_energy_percent": {"S": 100}}], "zero_point_energy_meV_per_atom": 34.4, "vibrational_free_energy_meV_per_atom": {"50 K": 34, "100 K": 30, "200 K": 11, "298 K": -18, "600 K": -149, "1000 K": -383}, "vibrational_entropy_J_per_K_mol_atoms": {"50 K": 4.2, "100 K": 11.3, "200 K": 23.9, "298 K": 32.7, "600 K": 49.4, "1000 K": 62.0}, "isochoric_heat_capacity_J_per_K_mol_atoms": {"50 K": 6.7, "100 K": 14.4, "200 K": 21.1, "298 K": 23.1, "600 K": 24.5, "1000 K": 24.8}, "isochoric_specific_heat_at_298_K_J_per_g_K": 0.345, "mean_on_site_force_constant_N_per_m": {"Ta": 172, "Sb": 134, "S": 102}, "rms_displacement_along_one_axis_at_298_K_Å": {"Ta": 0.112, "Sb": 0.111, "S": 0.114}, "rms_displacement_along_one_axis_at_0_K_Å": {"Ta": 0.037, "Sb": 0.041, "S": 0.055}, "rms_displacement_by_axis_at_298_K_Å": {"Ta": {"c": 0.15, "perpendicular to c": 0.086}, "Sb": {"c": 0.141, "perpendicular to c": 0.093}, "S": {"c": 0.117, "perpendicular to c": 0.113}}}, "structure": {"cell": {"a": 7.429, "c": 17.785}, "sites": [["Ta", "3a", 0, 0, 0], ["Sb", "9e", 0.5, 0, 0], ["S", "6c", 0, 0, 0.2465], ["S", "18h", 0.1561, 0.8439, 0.0798]], "relaxed_in": "r²SCAN+rVV10", "starting_structure": "a calculated one from the Alexandria database"}, "ground_state": {"method": "r²SCAN+rVV10", "program": "dft", "energy_above_hull_meV_per_atom": 50, "magnetic_order": "none"}, "notes_on_the_results": {"notes": ["The zone's boundary is listed only where a wave doubles the cell. The softest mode there has 47% of its kinetic energy on Sb, 29% on S and 24% on Ta, and moves the atoms mostly perpendicular to c."]}, "run_times": {"this_property": ["r²SCAN+rVV10 single point (12 atoms, 6×6×6 k-mesh): 19 s on 4 vCPUs (AMD EPYC).", "r²SCAN+rVV10 single point, 47 runs: from 10 s (12 atoms, 8×8×8 k-mesh) to 80 s (24 atoms, 256 k-points) on 16 vCPUs (AMD EPYC), summing to 28 min.", "phonopy, phonon spectrum and thermal properties from given force constants (12 atoms): 2 s on 4 vCPUs (AMD EPYC).", "phonopy, phonon density of states from given force constants (12 atoms): 3 s on 4 vCPUs (Intel Xeon).", "phonopy, phonon dispersion from given force constants (12 atoms): 4 s on 4 vCPUs (Intel Xeon).", "Together these used 7.4 vCPU-hours."]}}